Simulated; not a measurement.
{"formula": "FeAl2Se3S", "space_group": "P1", "property": "magnetic ordering temperature, exchange couplings and magnons", "method": {"name": "r²SCAN fit to collinear orders' energies, with a classical Monte Carlo", "program": "The DFT code and UppASD 6.0.2", "known_error": "On insulators in our tests, it came within a quarter of the measured ordering temperature for 8 of 17, and was mostly too high."}, "notes": ["These values belong to the calculated collinear order, which may well not be the real one, and another order would have others.", "The couplings are from the energies of collinear orders, with the relaxed crystal held. 28 runs were made, in cells of up to 28 atoms. The k-meshes have 30 to 75 points.", "The Curie–Weiss temperature is much rougher than an ordering temperature, and can have the wrong sign where couplings compete.", "A coupling's neighbours are the number of such pairs that an atom of its first site has, on average.", "With the same couplings, quantum spins S would have mean-field and Curie–Weiss temperatures (S + 1)/S times as large as these classical ones.", "For Cr, Mn, Fe and Ni, r²SCAN's couplings are about 1.2 to 2.2 times too strong (judging by Alaei et al., arXiv:2504.15764). Classical spins order too low, which partly hides that in the temperature.", "The remaining notes are on the crystal's structure and ground state.", "r²SCAN can choose the wrong magnetic order, or give one to a crystal that really has none."], "caution": "Some of these results are doubtful; see the notes after them.", "values": {"neel_temperature_K": 5.4, "mean_field_temperature_K": 9.6, "curie_weiss_temperature_K": -11, "model_keeps_the_order": null, "magnon_bandwidth_meV": null, "mean_spins_with_what_they_induce_μB": {"Fe": 4.0}, "chief_couplings": [{"pair": "Fe–Fe", "distance_Å": 5.56, "neighbours": 2, "spins": "opposed", "J_meV": -0.37}, {"pair": "Fe–Fe", "distance_Å": 5.62, "neighbours": 2, "spins": "parallel", "J_meV": -0.43}, {"pair": "Fe–Fe", "distance_Å": 6.58, "neighbours": 2, "spins": "parallel", "J_meV": 0.28}, {"pair": "Fe–Fe", "distance_Å": 6.58, "neighbours": 2, "spins": "parallel", "J_meV": 0.06}, {"pair": "Fe–Fe", "distance_Å": 6.66, "neighbours": 2, "spins": "opposed", "J_meV": 0.17}, {"pair": "Fe–Fe", "distance_Å": 7.86, "neighbours": 2, "spins": "opposed", "J_meV": -0.64}, {"pair": "Fe–Fe", "distance_Å": 7.96, "neighbours": 2, "spins": "opposed", "J_meV": -0.49}]}, "structure": {"cell": {"a": 5.559, "b": 5.622, "c": 6.581, "alpha": 115.2, "beta": 114.11, "gamma": 90.72}, "sites": [["Fe", "1a", 0, 0, 0], ["Al", "1a", 0.5156, 0.5148, 0.0051], ["Al", "1a", 0.7574, 0.269, 0.5118], ["Se", "1a", 0.1368, 0.1341, 0.7443], ["Se", "1a", 0.3894, 0.882, 0.2686], ["Se", "1a", 0.8932, 0.4051, 0.2689], ["S", "1a", 0.6382, 0.6209, 0.7582]], "relaxed_in": "r²SCAN", "starting_structure": "a calculated one from the Open Quantum Materials Database"}, "ground_state": {"method": "r²SCAN", "program": "dft", "energy_above_hull_meV_per_atom": 18, "magnetic_order": "antiferromagnetic"}, "notes_on_the_results": {"notes": ["They are fitted to E = −Σ J e·e over pairs of unit vectors, so a positive J favours parallel spins. There are 8 couplings, out to 8.0 Å, which take in those of longer bonds. Of the couplings, 1 is too small to tell from none, and taken as none. The fit misses the energies by 0.05 meV per spin, where those energies span 3.7 meV per spin. So large a misfit could hide weak couplings that matter, so the results are rough.", "All of one atom's couplings add up to: Fe +2.48 meV. In such a sum each counts as positive where it favours this order. In the model, parallel spins lie 2.6 meV per spin above this order, with the structure held.", "Cooled in UppASD, the model ends in a spiral or canted state, 0.01 meV per spin below this order. That gain is 0.6% of the cooled state's energy. In that state the Fe–Fe pairs at 5.56 Å that are opposed in this order have a mean cosine of +0.96, and the Fe–Fe pairs at 5.62 Å that are parallel in this order have a mean cosine of −0.98. The gain is under twice what the fit misses its own energies by, so it doesn't show which state is really lower.", "In a classical Monte Carlo (UppASD) the cooled state orders at 5.4 K, against 9.6 K in mean field. That state isn't the collinear order that was calculated, but is nearly level with it and has no net moment either, so its temperatures are taken for the crystal's. Couplings that oppose this order cancel 32% of those that favour it. The Monte Carlo's figure is sensitive to errors in that share.", "The remaining notes are on the crystal's structure and ground state.", "Without a U, the gap in r²SCAN of a compound with moments on an open d shell can be several times too narrow."]}, "run_times": {"this_property": ["r²SCAN single point, 28 runs (spin-polarised): from 16 s (14 atoms, 60 k-points) to 3.6 min (28 atoms, 30 k-points) on 16 vCPUs (Intel Xeon), summing to 30 min.", "UppASD, classical Heisenberg Monte Carlo temperature scan with the model's ground state (2 spins and 14 couplings per cell, supercells of some thousands of spins): 49 s on 16 vCPUs (AMD EPYC).", "Together these used 8.3 vCPU-hours."]}}